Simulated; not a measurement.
{"formula": "BaMo6Te6", "space_group": "P-6", "property": "plasma frequency and Fermi velocity", "method": {"name": "r²SCAN+rVV10", "program": "The DFT code and BoltzTraP2 26.3.1", "known_error": "In our tests on 28 metals, its plasma frequencies missed the measured ones by 13% in the median and were mostly too high, most of all in the magnets Fe and FeSn, at 1.7 and 2.6 times the measured."}, "caution": "Some of these results are doubtful; see the notes after them.", "values": {"plasma_frequency_eV": null, "rms_fermi_velocity_1e5_m_per_s": null, "resistivity_times_mean_free_path_1e-16_ohm_m2": null}, "structure": {"cell": {"a": 9.45, "c": 4.59}, "sites": [["Ba", "1a", 0, 0, 0], ["Mo", "3j", 0.192, 0.4923, 0], ["Mo", "3k", 0.1583, 0.6354, 0.5], ["Te", "3j", 0.4065, 0.3646, 0], ["Te", "3k", 0.0244, 0.2946, 0.5]], "relaxed_in": "r²SCAN+rVV10", "starting_structure": "a calculated one from the Alexandria database"}, "ground_state": {"method": "r²SCAN+rVV10", "program": "dft", "energy_above_hull_meV_per_atom": 0, "magnetic_order": "none"}, "notes_on_the_results": {"notes": ["BoltzTraP2 interpolated the bands from 10200 irreducible k-points. The sums over the Fermi surface are at 300 K, without spin–orbit coupling. The plasma frequency is Drude's, unscreened. All electrons are taken to have one mean free path λ, which isn't calculated. Correlations that make electrons heavier are left out. The figures below failed a check, so they are only a guide, and aren't given as values.", "The plasma frequency is 0.28 eV in the ab plane and 2.74 along c, with a root mean square of 1.60. The root-mean-square velocity is 4.07 × 10⁵ m/s. On their own k-mesh, these sums have 0.16 states per eV and atom at the Fermi level.", "The resistivity times λ is 669 × 10⁻¹⁶ Ω m² in the ab plane and 41.4 along c, with a harmonic mean of 111.", "These figures aren't settled: between the two densest k-meshes that were used, the lowest, the middle and the highest plasma frequency differ by 0.00, 0.00 and 0.19 eV, and their root mean square by 7%.", "The remaining notes are on the crystal's structure and ground state.", "The ground state's bands, in r²SCAN+rVV10, touch or overlap only slightly, and that functional can close a real gap."]}, "run_times": {"this_property": ["r²SCAN+rVV10 single point with band energies, 22 runs (13 atoms, 112 k-points): from 14 s (bands at 30 k-points) to 4.2 min (bands at 1,275 k-points) on 16 vCPUs (AMD EPYC), summing to 34 min.", "BoltzTraP2, band interpolation and Boltzmann transport, 5 runs (13 atoms, 3 bands): from 3 s (30 irreducible k-points) to 12 s (1,302 irreducible k-points) on 4 vCPUs (AMD EPYC), summing to 25 s.", "BoltzTraP2, band interpolation and Boltzmann transport, 2 runs (13 atoms, 3 bands): 44 s (3,567 irreducible k-points) and 6.4 min (10,200 irreducible k-points) on 32 vCPUs (Intel Xeon).", "Together these used 13 vCPU-hours."]}}